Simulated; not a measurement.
{"formula": "Sc3SbO7", "space_group": "C222_1", "property": "effective masses", "method": {"name": "r²SCAN without spin–orbit coupling or phonons, as the bare bands' conductivity masses, averaged over each edge's carriers at 300 K", "program": "The DFT code and BoltzTraP2 26.3.1", "known_error": "In our tests against HSE06 with spin–orbit coupling, r²SCAN's mean masses were 8% off for the electrons of 12 semiconductors and 13% off for the holes of nine, which were mostly too light."}, "notes": ["A carrier's mass is the harmonic mean over directions.", "The distance to the next band is the least at one k-point, among the states within 0.1 eV of the edge.", "Coordinates of k are in the reciprocal axes of the conventional cell.", "The remaining notes are on the crystal's structure and ground state.", "The gap in r²SCAN is typically 20 to 30% too narrow, by our tests."], "structure": {"cell": {"a": 7.142, "b": 9.998, "c": 7.087}, "sites": [["Sc", "4a", 0.0268, 0, 0], ["Sc", "8c", 0.2326, 0.2635, 0.7546], ["Sb", "4a", 0.5009, 0, 0], ["O", "4b", 0, 0.1282, 0.25], ["O", "4b", 0, 0.5812, 0.25], ["O", "4b", 0, 0.857, 0.25], ["O", "8c", 0.1942, 0.3681, 0.0399], ["O", "8c", 0.2096, 0.3755, 0.4679]], "relaxed_in": "r²SCAN", "starting_structure": "a calculated one from the Alexandria database"}, "values": {"electron_mass_mₑ": 1.9, "electron_masses_by_direction_mₑ": {"along c": 1.2, "along a": 1.4, "along b": 34}, "electron_density_of_states_mass_mₑ": 3.2, "effective_density_of_conduction_states_at_300_K_per_cm3": 1.5e+20, "conduction_bottom_at": "Γ", "distance_to_the_next_conduction_band_eV": 0.21, "hole_mass_mₑ": 1.6, "hole_masses_by_direction_mₑ": {"along a": 0.88, "along c": 2.4, "along b": 3.3}, "hole_density_of_states_mass_mₑ": 1.8, "effective_density_of_valence_states_at_300_K_per_cm3": 6e+19, "valence_top_at": "zone-boundary point k = (0, 1, 0)", "distance_to_the_next_valence_band_eV": 0.23}, "ground_state": {"method": "r²SCAN", "program": "dft", "energy_above_hull_meV_per_atom": 58, "magnetic_order": "none"}, "run_times": {"this_property": ["r²SCAN single point with band energies, 5 runs (22 atoms, 48 k-points): from 16 s (bands at 42 k-points) to 41 s (bands at 216 k-points) on 16 vCPUs (AMD EPYC), summing to 2.7 min.", "BoltzTraP2, band interpolation and Boltzmann transport (22 atoms, 8 bands, 463 irreducible k-points): 5 s on 4 vCPUs (Intel Xeon).", "Together these used 44 vCPU-minutes."]}}